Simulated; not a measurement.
{"formula": "TlMn(BO3)2", "space_group": "P-1", "property": "magnetic ground state among collinear orders", "method": {"name": "r²SCAN+U (U = 1.7 eV on Mn)", "program": "dft", "known_error": "On oxides and halides with a U in our tests, it told rightly whether a magnet has a net moment or is an antiferromagnet in 158 of 184, missed measured ordered moments by 0.3 μB on average, and gave an order to 10 of 11 that really have none. Its competing phases and elements may have used any of our builds. Put on one zero, their energies agreed within 0.13 meV per atom in nine of ten, but about one magnetic run in fifty ended in another state."}, "notes": ["The moments are spins alone, and a site's is that within a sphere whose radius is about 0.4 of its atom's shortest bond.", "A label such as O2 counts that element's sites, in the structure's order.", "The values with spin–orbit coupling rest on a further run, with no atom moved and the spins started along c. All the others leave it out.", "In our tests on oxides, the gap in r²SCAN with a U missed measured ones by 0.5 eV on average, and was about as often too wide as too narrow."], "caution": "Some of these results are doubtful; see the notes after them.", "values": {"magnetic_order": "antiferromagnetic", "kind_of_order_is_decided_in_this_method": true, "net_moment_μB_per_formula_unit": 0.0, "site_moments_μB": {"Mn": [3.39, -3.39], "O2": [0.03, -0.03]}, "with_spin_orbit": {"sizes_of_spin_moments_μB": {"Mn": 3.39}}, "without_it_on_the_same_k_points": {"sizes_of_spin_moments_μB": {"Mn": 3.39}}, "list_of_orders": [{"order": "the ground state's order (spins opposed in none of the Mn–Mn pairs at 4.70 Å, all at 4.82 Å and none at 5.77 Å)", "energy_meV_per_magnetic_atom": -5.4}, {"order": "spins opposed in none of the Mn–Mn pairs at 4.70 Å, all at 4.82 Å and all at 5.77 Å", "energy_meV_per_magnetic_atom": -4.9}, {"order": "spins opposed in none of the Mn–Mn pairs at 4.70 Å, none at 4.82 Å and all at 5.77 Å", "energy_meV_per_magnetic_atom": -1.0}, {"order": "parallel spins", "energy_meV_per_magnetic_atom": 0}, {"order": "spins opposed in all of the Mn–Mn pairs at 4.70 Å, none at 4.82 Å and all at 5.77 Å", "energy_meV_per_magnetic_atom": 0.4}]}, "structure": {"cell": {"a": 4.701, "b": 4.816, "c": 5.767, "alpha": 68.29, "beta": 66.15, "gamma": 62.52}, "sites": [["Tl", "1a", 0, 0, 0], ["Mn", "1h", 0.5, 0.5, 0.5], ["B", "2i", 0.2249, 0.2568, 0.2702], ["O", "2i", 0.0696, 0.4801, 0.7262], ["O", "2i", 0.2569, 0.9677, 0.2516], ["O", "2i", 0.4982, 0.7154, 0.7263]], "relaxed_in": "r²SCAN+U (U = 1.7 eV on Mn)", "starting_structure": "a calculated one from the Alexandria database"}, "ground_state": {"method": "r²SCAN+U", "program": "dft", "energy_above_hull_meV_per_atom": 19}, "notes_on_the_results": {"notes": ["By their coarse meshes of k-points, the list's energies can be several meV off.", "Spins are parallel out to 4.70 Å, and opposed in all of the Mn–Mn pairs at 4.82 Å and in all at 4.94 Å. The spins form alternating (010) layers, 4.2 Å apart.", "This is the lowest state found from eight collinear starts. The list's distances and energies, per Mn, are from rougher runs with fewer k-points, on the structure relaxed from parallel spins. With the full k-points, and relaxed only where that promised a gain, this state lies 5.4 meV per Mn below parallel spins. Relaxing this order promised next to no gain, so its structure is the one to which the parallel start relaxed. The list leaves out further states, from +0.9 up.", "The electrons with a U may settle in several states, and this is the lowest that a search found in this cell."]}}